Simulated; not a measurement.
{"formula": "Ba2CaCu2HgO6", "space_group": "P4/mmm", "property": "relaxed structure and formation energy", "method": {"name": "r²SCAN", "program": "dft", "known_error": "On oxides and halides in our tests, it missed measured formation enthalpies by 0.07 eV per atom and volumes by 1% on average. Its competing phases and elements may have used any of our builds. Put on one zero, their energies agreed within 0.13 meV per atom in nine of ten, but about one magnetic run in fifty ended in another state."}, "notes": ["A learned potential took the relaxation's first steps, and DFT finished it. No distortion of lower symmetry was looked for, except any that an order of spins or orbitals brings, so the crystal may be unstable against one.", "The values with spin–orbit coupling rest on a further run, with no atom moved and the spins started along c. All the others leave it out.", "The hull is built from a list of measured and predicted phases of these elements, in the same method. Most of those were relaxed by a learned potential and then loosely by DFT, which in a few left the potential's cell as it was.", "In our tests the cohesive energies of 22 transition metals missed by 0.4 eV per atom on average, and a compound carries its elements' errors in proportion.", "A label such as O1 counts that element's sites, in the structure's order.", "Our list of phases has no other structure of this formula, so none was compared.", "r²SCAN binds monovalent Cu in oxides too weakly against divalent Cu and the metal, by about 0.1 eV for each Cu atom in our test against measurement. So it makes Cu₂O unstable against CuO and Cu, though the real one is stable.", "Its gap is called direct or indirect in the zone of the magnetic cell, which is twice as large as the crystal's primitive cell and folds its bands.", "r²SCAN can choose the wrong magnetic order, or give one to a crystal that really has none."], "caution": "Some of these results are doubtful; see the notes after them.", "structure": {"cell": {"a": 3.863, "c": 12.823}, "sites": [["Ba", "2g", 0, 0, 0.2706], ["Ca", "1a", 0, 0, 0], ["Cu", "2h", 0.5, 0.5, 0.1169], ["Hg", "1d", 0.5, 0.5, 0.5], ["O", "2h", 0.5, 0.5, 0.346], ["O", "4i", 0, 0.5, 0.1214]], "relaxed_in": "r²SCAN", "before_relaxation": {"source": "a calculated one from the Materials Project", "space_group": "P4/mmm", "cell": {"a": 3.905, "c": 13.059}, "sites": [["Ba", "2g", 0, 0, 0.2701], ["Ca", "1a", 0, 0, 0], ["Cu", "2h", 0.5, 0.5, 0.1149], ["Hg", "1d", 0.5, 0.5, 0.5], ["O", "2h", 0.5, 0.5, 0.3459], ["O", "4i", 0, 0.5, 0.1211]]}}, "values": {"formation_energy_eV_per_atom": -1.889, "energy_above_hull_meV_per_atom": 0, "cohesive_energy_eV_per_atom": 4.51, "band_gap_eV": 0.29, "gap_is_direct": false, "least_direct_gap_eV": 1.16, "density_g_per_cm3": 6.41, "volume_Å3_per_atom": 15.95, "magnetic_order": "antiferromagnetic", "kind_of_order_is_decided_in_this_method": true, "net_moment_μB_per_formula_unit": 0.0, "formation_energy_with_spin_orbit_eV_per_atom": -1.894, "band_gap_with_spin_orbit_eV": 0.28, "dimensions_of_bonding": 3, "is_polar": false, "nearest_neighbours_Å": {"Cu–O": 1.93, "Hg–O": 1.98, "Ca–O": 2.48, "Ba–O": 2.72}, "neighbours": {"Ba": "8 O (4 at 2.72 and 4 at 2.90 Å)", "Ca": "8 O at 2.48 Å [CaO₈ cube]", "Cu": "4 O at 1.93 Å [CuO₄ square]", "Hg": "2 O at 1.98 Å (180° apart)", "O1": "1 Hg at 1.98 Å and 4 Ba at 2.90 Å", "O2": "2 Cu at 1.93 Å (177° apart), 2 Ca at 2.48 Å and 2 Ba at 2.72 Å"}, "shortest_distances_of_other_pairs_Å": {"Cu–Cu": 3.0, "Ca–Cu": 3.12, "Ba–Cu": 3.37, "Ba–Ca": 3.47, "Ba–Ba": 3.86, "Ca–Ca": 3.86, "Hg–Hg": 3.86}, "lowest_mixture_of_other_formulas": [{"formula": "Ba2CuHgO4", "space_group": "P4/mmm", "share_of_atoms": 0.667, "formation_energy_eV_per_atom": -1.827, "structure_is_from": "the Materials Project"}, {"formula": "Ca2CuO3", "space_group": "Immm", "share_of_atoms": 0.2, "formation_energy_eV_per_atom": -2.418, "structure_is_from": "the Materials Project"}, {"formula": "CaCu3O4", "space_group": "Pm-3n", "share_of_atoms": 0.133, "formation_energy_eV_per_atom": -1.402, "structure_is_from": "the Materials Project"}], "energy_above_that_mixture_meV_per_atom": 0}, "notes_on_the_results": {"notes": ["Through its 8 O, Ba shares faces with 4 Ba and 1 Ca, edges with 4 Cu, and corners with 4 Ba and 4 Ca. Through its 8 O, Ca shares faces with 2 Ba, edges with 4 Ca and 8 Cu, and corners with 8 Ba. Through its 4 O, Cu shares edges with 4 Ba and 4 Ca, and corners with 4 Cu (Cu–O–Cu 177°). That count leaves out Hg.", "The formation energy is relative to bcc Ba, fcc Ca, fcc Cu, solid Hg and O₂ molecules.", "The relaxed crystal is itself among the listed phases, one from the Materials Project, and the Materials Project or the COD lists a sample in its space group.", "Without a U, the gap in r²SCAN of a compound with moments on an open d shell can be several times too narrow."]}, "run_times": {"relaxation_and_ground_state": ["r²SCAN single point, 7 runs (12 atoms): from 7 s (144 k-points, light settings) to 21 s (144 k-points, spin-polarised, light settings) on 4 vCPUs (AMD EPYC), summing to 81 s.", "r²SCAN single point, 16 runs (spin-polarised): from 7 s (24 atoms, 72 k-points, light settings) to 19 s (12 atoms, 486 k-points) on 16 vCPUs (AMD EPYC), summing to 3.5 min.", "r²SCAN relaxation, 4 runs (spin-polarised): from 9 s (12 atoms, 196 k-points, 4 steps) to 21 s (24 atoms, 64 k-points, 4 steps) on 16 vCPUs, summing to 57 s.", "r²SCAN single point with band energies, 5 runs (24 atoms, spin-polarised): from 12 s (100 k-points, bands at 4 k-points) to 33 s (100 k-points, bands at 60 k-points) on 16 vCPUs (AMD EPYC), summing to 89 s.", "r²SCAN+SOC single point with band energies (24 atoms, 32 k-points, bands at 10 k-points): 2.1 min on 16 vCPUs (AMD EPYC).", "Together these used 2.2 vCPU-hours."]}}